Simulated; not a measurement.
{"film": "amorphous In–Y oxide (In:Y = 5:1)", "defect": "one added H", "series": "Added H atoms in amorphous In–Y oxide (In:Y = 5:1), from site to site", "method": "Plane-wave PAW DFT in our DFT code, at the one k-point (¼, ¼, ¼) and at the film's own fixed lattice. r²SCAN found the structures, with the middle of a smooth cutoff at 330 eV in the searches and then at 540 eV. HSE06, DD-PBE0 and HISS are single points at those structures, at 510 eV. DD-PBE0 has 1/ε∞ = 0.248 of exact exchange, by the film's calculated ε∞, and HISS is a double range-separated hybrid. An even number of electrons was relaxed without spin, and then tested for a lower magnetic state in r²SCAN, but in the hybrids only at saddles with a narrow gap. \"HSE06, relaxed\" is no single point, but has each structure converged again in HSE06. At each charge DFT relaxed starting structures about the site, and for a full shell that stayed there a learned potential proposed more. The lowest form at the site was taken, which needn't be the lowest in the cell. Where hops were searched, it then settled, step by step, into any lower minimum that it reaches with its electrons kept, either over less than 0.2 eV or, if that minimum is no hop away, by a way no higher than its lowest hop. Values are for the settled form unless they say otherwise. H was searched throughout one sphere, of radius 3.5 Å about an O, so its forms lie at different places. At +1 it's a hydroxyl. At −1 it was searched as H⁻ on metal, and separately as a hydroxyl beside two electrons that metals trap within 4.2 Å of the H, and a level takes the lower of those in each method unless it says otherwise. That second search mostly began by drawing two metals together as the O between them made way, or by making room for a lone pair on any Sn, Sb or Ge. It had no learned potential, hops or settling, so how fast its form arises is unknown, and charge 0 wasn't started from it. A formation energy has the Fermi level at the conduction edge, counts O from ½O₂ and H from ½H₂ at rest, and has Kumagai and Oba's correction for a charge's images. A level (q/q′) is the Fermi level at which those charges tie. Levels are counted from the same method's conduction edge in the perfect cell, with its atoms at rest, so a negative one is in the gap and a positive one in the band. That edge is at Γ, from a 2×2×2 mesh. Electrons that spread over more than a quarter of the atoms are the band's, and give no value. Atoms' shares and charges, lengths and harmonic wavenumbers are r²SCAN's. A free energy adds the ideal gas and three modes for each atom that comes or goes, and no other change in the film's vibrations or edges. To see whether the glass itself had relaxed, each full shell's form was undone, with any missing O put back in the best of up to 25 holes. A form one hop away wasn't, and may include such a gain. It's the end of one of the lowest few hops, and others may end lower. A metal counts as bonded to O and to H within 2.65 and 2.45 Å for In and 2.95 and 2.7 Å for Y. A bond to O is broken or made if it passes that by 0.15 Å on both sides. Coordinates are in Å from the O, the vacant site, the H or the middle of two H.", "film's_making": "The film is modelled by 6 cubic and periodic cells of 150 atoms, with no surface and no hydrogen of their own. They're fully oxidised (In at +3, Y at +3), so no cation dopes them, and they have no carriers. A learned potential cooled each from a melt, at 30 K/ps from 1,900 to 700 K, at no pressure. Its cations began mixed at random, and cells so small can't show whether they would separate. 2 more of this film's cells were dropped for beginning to crystallise. r²SCAN relaxed the cells to zero pressure, though a cube keeps a shear stress, mostly of 1 to 2 GPa, and aged them: it put a vacancy (neutral, and +2) or a proton at each O, or a hydride beside each metal atom, relaxed, undid that and relaxed again, and kept forms that were over 0.04 eV lower with no O–O or metal–metal bond. A wider search can still find lower ones. A sputtered or ALD film isn't made so, and its structure may differ.", "known_errors": "A random sample of defects was repeated, across some tens of amorphous oxides of In or Sn with various other cations. At the same structures, 34 r²SCAN levels differed in VASP by 0.03 eV, and 70 formation energies by 0.05 (root mean squares; 2 and 4% of the gap). From each method's conduction edge, 136 levels lay on average 0.53 eV higher in r²SCAN than in the RPA with G₀W₀'s edge, and 0.38 higher in HSE06 (20 and 14% of G₀W₀'s gap). DD-PBE0's and HISS's differed from the RPA's by 2 and 4% of it (root mean squares), though their gaps are 19 and 23% wider. None of those was a one-electron level, or that of a hydroxyl's own search. At 16 sites in ten oxides with other cations than In, Ga and Zn, about 50% more starts were added to r²SCAN's search for a hydroxyl at −1. Fourteen kept their energy within 0.05 eV. One came out 0.09 eV higher, and one 0.74 lower, which lowers its level by about a third of r²SCAN's gap. The following tests are of the same methods in amorphous In–Ga–Zn oxides. At 34 sites r²SCAN's search was repeated with twice the effort and another seed. Of their 60 forms, 49 kept their energy within 0.05 eV. Seven came out lower, by up to 0.4 eV (about 30% of r²SCAN's gap), and four higher, by up to 0.75. Forms in five compositions were relaxed again in cells eight times as large, in r²SCAN at the lower cutoff and with no new search. Some bare vacancies then gave their electrons to the band, and fell by 0.4 to 1.5 eV (30% of r²SCAN's gap or more), so the small cell can hold forms that a film wouldn't. They were all three neutral ones whose filled level lay within 0.3 eV of the conduction edge, three of 13 from there to 0.7, and seven of nine at +1 within 0.6, but none of 13 deeper forms. With electrons kept at the defect, 39 levels moved by 0.05 eV (root mean square; 4% of that gap), and 81 formation energies by 0.06, but 20 others, in which more than five atoms move over 0.5 Å, by 0.18 (15%). Those tests were made before the hydroxyl was searched at −1. With about twice the starts its energy stayed within 0.05 eV at 17 of 24 sites, fell at six, by up to 0.3 eV (about 25% of r²SCAN's gap), and rose at one, by 0.4. A site then also starts from the whole cell's other minima, which lowered about one in eight, by a median of 0.3 eV and up to 1.2. Others may be missed by as much. In cells eight times as large, 20 forms with two electrons trapped beside one H were relaxed again too. Five of the nine whose filled level lay over r²SCAN's conduction edge or within 0.3 eV of it gave them to the band, but none of 11 deeper ones. With their electrons kept, their levels moved by 0.05 eV (root mean square; 3% of r²SCAN's gap). With the hydroxyl, 13 r²SCAN levels differed in VASP by 0.02 eV (2% of the gap), and 11 lay on average 0.57 eV over the RPA's, HSE06's 0.36 over, DD-PBE0's 0.04 under and HISS's 0.06 over (19, 12, 1 and 2% of G₀W₀'s gap). The correction for images puts its whole charge at the H, which by a model of two point charges lowers its level by about 0.02 eV.", "lab_check": "Nothing that this method gives for defects in this film has been checked against measurements. Against six measured amorphous oxides with Sn or Mg, HSE06's gaps were on average 31% too narrow, and HISS's and DD-PBE0's 12 and 15% off (root mean squares). What follows is of the same method in oxides of In, Ga and Zn alone. We found no measured thermodynamic level or formation energy of this defect in an amorphous film, so those and their trends with composition are unchecked. r²SCAN and HSE06 make H a shallow donor in crystalline ZnO, In₂O₃ and β-Ga₂O₃, as H or muonium is observed to be, while DD-PBE0 and HISS put its (+1/−1) level 0.3 eV under β-Ga₂O₃'s conduction edge. In dense amorphous InGaZnO₄ each method makes the lowest H⁺ stabler than the lowest H⁻ up to the conduction edge, in all eight cells, and in HSE06 no neutral atom was stable at any of 58 sites, as measured carriers and muons imply. A hydroxyl beside two trapped electrons, which was searched after that check, is stabler than the cell's lowest H⁺ at the edge in one of them in DD-PBE0 and HISS, and in none in r²SCAN or HSE06. With no bar set, H⁻'s filled level there (at the 50 or so sites where it stood out from the valence band) was on average 27% shallower in HSE06 than a measured state that grows with H but may be OH's, and 3 to 6% deeper in HISS and DD-PBE0. Five of hydrogen's harmonic wavenumbers in crystalline ZnO and In₂O₃ were 5.3% from measured ones in r²SCAN (root mean square, with the stretches' anharmonicity taken out), which just misses our bar of 5%. HSE06's gap of amorphous InGaZnO₄ is 21% under measured ones, and DD-PBE0's and HISS's are 8 to 9% over.", "cell": {"atoms": "In50 Y10 O90", "side_Å": 12.6, "film's_density_g/cm³": 6.63}, "site": "cell 6, site 131, an O that was chosen at random, apart from its cell's others", "cell's_gap_eV": {"r²SCAN": 1.46, "HSE06": 2.4, "DD-PBE0": 3.08, "HISS": 3.29, "HSE06, relaxed": 2.46}, "calculated_static_permittivity_in_the_correction": 16.1, "charges": [{"charge": "+1", "starting_structures": "53, of which 12 went to another place or bonding", "hydrogen_is": "a hydroxyl", "hydrogen": [{"nearest_O_Å": 0.973, "next_O_Å": 2.14, "between_those_O_Å": 3.05, "nearest_O's_metals": "In at 2.17 Å (6 O), In at 2.24 Å (6 O), In at 2.52 Å (6 O)", "Bader_charge_e": 0.56}], "from_the_chosen_site_Å": 3.25, "film's_change": {"furthest_move": "Y by 0.51 Å", "move_over_0.5_Å": "1 Y", "bonds_broken": "1 Y–O", "bonds_made": "1 Y–O"}, "atoms_within_3.5_Å_xyz": "H 0.00 0.00 0.00; O 0.92 -0.21 -0.24; O -1.54 1.16 0.93; In 2.14 1.22 0.85; In 1.11 0.78 -2.24; O -0.32 -2.25 1.44; Y -0.93 -0.32 2.53; O 0.60 2.51 -1.20; O -1.18 0.64 -2.54; In -1.54 2.28 -1.04; O 1.36 0.11 2.62; In 1.41 -2.62 0.27; O -2.89 -1.15 -0.08; O 0.83 2.60 1.83; O -0.07 -3.21 -1.27; In -1.77 -2.97 -0.04", "H's_wavenumbers_cm⁻¹": [3601, 943, 767], "formation_energy_eV": {"r²SCAN": -0.72, "HSE06": -0.59, "DD-PBE0": -0.29, "HISS": -0.27, "HSE06, relaxed": -0.55}, "of_which_the_images'_correction_in_r²SCAN_eV": 0.09, "to_add_for_a_free_energy_eV": {"for its H, against 0.05 bar of H₂": {"100 °C": 0.45}}}, {"charge": "0", "searched_without": "any start from the hydroxyl beside trapped electrons, which with one electron may be a form too, and the lowest", "starting_structures": "2, of which 2 gave electrons to the conduction band", "no_form": "r²SCAN found none here, and the hybrids weren't tried."}, {"charge": "−1", "searched_as": "H⁻ on metal", "starting_structures": "45, of which 8 went to another place or bonding and 16 gave electrons to the conduction band", "hydrogen_is": "H on metal", "hydrogen": [{"nearest_O_Å": 2.412, "its_metals": "In at 1.91 Å (5 O), In at 1.98 Å (5 O)", "Bader_charge_e": -0.47}], "from_the_chosen_site_Å": 2.7, "film's_change": {"furthest_move": "O by 0.95 Å", "move_over_0.5_Å": "2 O", "bonds_broken": "2 In–O", "bonds_made": "1 In–O"}, "atoms_within_3.5_Å_xyz": "H 0.00 0.00 0.00; In 1.35 -1.28 -0.46; In -1.55 -0.91 0.83; O 1.62 1.58 0.83; In -1.18 0.12 -2.19; O -0.50 -2.48 -0.23; O -2.52 0.26 -0.64; O 0.84 -0.52 -2.45; O -0.25 -0.61 2.62; O -0.14 1.99 -1.86; In 0.20 2.96 0.12; O -1.42 2.25 1.38; In 1.77 0.15 2.49; O 2.22 -1.67 1.38; O 3.38 -0.44 -0.79", "H's_wavenumbers_cm⁻¹": [1252, 1152, 745], "highest_filled_Kohn–Sham_level_with_over_8%_on_H,_where_near_or_over_the_valence_edge_eV": {"r²SCAN": -1.06, "HSE06": -1.81, "DD-PBE0": -2.48, "HISS": -2.56, "HSE06, relaxed": -1.86}, "formation_energy_eV": {"r²SCAN": 1.67, "HSE06": 1.6, "DD-PBE0": 1.29, "HISS": 1.3, "HSE06, relaxed": 1.55}, "of_which_the_images'_correction_in_r²SCAN_eV": 0.1, "to_add_for_a_free_energy_eV": {"for its H, against 0.05 bar of H₂": {"100 °C": 0.31}}}, {"charge": "−1", "searched_as": "a hydroxyl beside two trapped electrons", "starting_structures": "88, of which 60 gave electrons to the conduction band, 11 went to another place or bonding and 4 trapped their charge elsewhere in the film", "hydrogen_is": "a hydroxyl", "hydrogen": [{"nearest_O_Å": 0.973, "next_O_Å": 1.9, "between_those_O_Å": 2.83, "nearest_O's_metals": "In at 2.24 Å (6 O), In at 2.27 Å (4 O), Y at 2.39 Å (7 O)", "Bader_charge_e": 0.58}], "trapped_electrons": {"of_the_highest_filled_level": "In with 4 O has 25% (and gains 0.75 e), In with 5 O has 10% (and gains 0.29 e)", "closest_of_those_metals": "In–In at 2.81 Å, against 3.58 in the perfect film"}, "from_the_chosen_site_Å": 2.83, "film's_change": {"furthest_move": "O by 1.21 Å", "move_over_0.5_Å": "1 O and 1 In", "bonds_broken": "3 In–O", "bonds_made": "1 In–O"}, "atoms_within_3.5_Å_xyz": "H 0.00 0.00 0.00; O -0.22 -0.16 0.93; O -0.11 0.04 -1.89; In 2.09 -0.52 -1.20; In -1.74 1.38 -1.30; O 2.27 1.26 0.04; O -0.37 2.64 -0.40; In -0.54 1.87 1.88; In -2.18 -1.23 1.10; O -2.55 -0.51 -0.94; In -1.14 -1.92 -1.90; O 2.44 -1.61 0.56; Y 1.06 -1.49 2.44; O 0.95 -2.49 -1.67; O -1.83 -2.96 -0.11", "H's_wavenumbers_cm⁻¹": [3534, 966, 757], "trapped_electrons'_Kohn–Sham_level_eV": {"r²SCAN": -0.2, "HSE06": -0.68, "DD-PBE0": -1.32, "HISS": -1.13, "HSE06, relaxed": -0.84}, "formation_energy_eV": {"r²SCAN": 1.62, "HSE06": 1.43, "DD-PBE0": 1.13, "HISS": 1.26, "HSE06, relaxed": 1.39}, "of_which_the_images'_correction_in_r²SCAN_eV": 0.06, "to_add_for_a_free_energy_eV": {"for its H, against 0.05 bar of H₂": {"100 °C": 0.44}}, "relaxed_at_+1,_in_r²SCAN_at_the_lower_cutoff": {"over_the_form_given_at_+1_eV": 0.37, "film's_furthest_atom_from_its_first_place_Å": 0.45}}], "level_(+1/−1)_from_the_conduction_edge_eV": {"r²SCAN": 1.17, "HSE06": 1.01, "DD-PBE0": 0.71, "HISS": 0.77, "HSE06, relaxed": 0.97}, "that_level_with_each_form_at_−1_eV": {"searched as H⁻ on metal": {"r²SCAN": 1.2, "HSE06": 1.09, "DD-PBE0": 0.79, "HISS": 0.79, "HSE06, relaxed": 1.05}, "searched as a hydroxyl beside two trapped electrons": {"r²SCAN": 1.17, "HSE06": 1.01, "DD-PBE0": 0.71, "HISS": 0.77, "HSE06, relaxed": 0.97}}, "stable_charge_at_the_conduction_edge,_before_any_hop": {"r²SCAN": "+1", "HSE06": "+1", "DD-PBE0": "+1", "HISS": "+1", "HSE06, relaxed": "+1"}, "those_methods_agree_on_it": true, "notes": ["In the second form at −1, in r²SCAN, the highest filled level lies over the conduction edge or within 0.3 eV of it, so in a larger cell the band may take its electrons.", "In the second form at −1, a start whose charge was trapped further off, and so doesn't count as this defect's, lay 0.3 eV lower in the search."], "note_on_the_runs": "A run of rough relaxations has up to four, with the time of all and the steps of the longest.", "run_times": ["rough r²SCAN relaxations of a search, in our DFT code, 56 runs (150 to 151 atoms): 43 to 1,531 s each on 4 vCPUs (AMD EPYC, AMD EPYC 9755, Intel Xeon).", "relaxations with a learned potential, and not DFT, 2 runs (151 atoms): 5 s each on one shared H100.", "r²SCAN relaxation and single point, in our DFT code, 4 runs (150 to 151 atoms): 193 to 522 s each on 8 vCPUs (AMD EPYC, Intel Xeon).", "single points in HSE06, DD-PBE0, HISS, with the search for lower states, in our DFT code, 3 runs (150 to 151 atoms): 38 to 58 s each on one H100.", "HSE06 relaxation and single point, in our DFT code, 3 runs (150 to 151 atoms): 20 to 22 s each on one H100.", "r²SCAN force constants by finite differences, in our DFT code, 3 runs (151 atoms): 216 to 810 s each on 8 vCPUs (AMD EPYC, Intel Xeon).", "the molecule H₂ in each method, in our DFT code (2 atoms): 56 s on one H200.", "single points in HSE06, DD-PBE0, HISS, with the search for lower states, in our DFT code (151 atoms): 1,766 s on 16 vCPUs (Intel Xeon).", "HSE06 relaxation and single point, in our DFT code (151 atoms): 593 s on 16 vCPUs (Intel Xeon).", "single points in r²SCAN, HSE06, DD-PBE0, HISS, with the search for lower states, in our DFT code (150 atoms): 109 s on one H100.", "single points in HSE06, with the search for lower states, in our DFT code (150 atoms): 33 s on one H100."]}